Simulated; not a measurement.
{"formula": "NaAgRuBr6", "space_group": "P-31c", "property": "orbital make-up of the electronic states", "method": {"name": "r²SCAN+rVV10, with Löwdin's projections of the states", "program": "our DFT code", "known_error": "In our tests on 61 crystals, our DFT code and VASP agreed within 0.05 eV on a centre and 1 point on a share nine times in ten, but another choice of orbitals often changes a share by 10 to 60% of itself, and typically moves a centre by 0.1 eV, or by 0.3 for an early metal's d and 0.7 for a metal's p."}, "notes": ["Our DFT code projects the states on free atoms' orbitals, made orthogonal by Löwdin's method, and our own script averages over energy, so counts and shares are approximate.", "A shell's centre is the mean energy of the middle 80% of its filled states, over all its element's atoms, and its marks are the means around their 10% and 90% points. Its count includes its share of the bonds, so a formally empty shell has one too.", "Energies are from the valence-band top, and states are counted down to −12 eV, or −17 for Br 4p. A shell may have gaps between its marks, so its centre is a mean and needn't be a level. Weight in a distant band can pull a mark far out, and the centre too.", "The shares of the highest filled and the lowest empty state are means over any states that are degenerate with them. Those within 0.3 eV can differ, since a flatter band nearby can outweigh that state.", "The rest of the states lies in shells that aren't named, such as most elements' outer s, or in no orbital, as between the atoms. Most metals' empty p shells aren't projected on, so their neighbours' counts and shares take in part of that weight.", "These states are calculated without spin–orbit coupling, which would split Br 4p.", "The remaining notes are on the crystal's structure and ground state.", "Without a U, the gap in r²SCAN+rVV10 of a compound with moments on an open d shell can be several times too narrow.", "r²SCAN+rVV10 can choose the wrong magnetic order, or give one to a crystal that really has none."], "caution": "The crystal's structure or ground state is in some doubt; see the notes after the results.", "values": {"filled_shells": {"Ag 4d": {"electrons_per_atom": 9.9, "centre_eV": -2.67, "lower_mark_eV": -4.0, "upper_mark_eV": -1.1}, "Ru 4d": {"electrons_per_atom": 6.5, "centre_eV": -3.05, "lower_mark_eV": -4.7, "upper_mark_eV": -0.4}, "Br 4p": {"electrons_per_atom": 5.4, "centre_eV": -2.47, "lower_mark_eV": -4.6, "upper_mark_eV": -0.8}}, "shares_within_0.3_eV_of_the_valence_band_top_percent": {"Ru 4d": 51, "Br 4p": 41, "Ag 4d": 5, "the rest": 2}, "shares_within_0.3_eV_of_the_conduction_band_bottom_percent": {"Ru 4d": 66, "Br 4p": 31, "Ag 4d": 1, "the rest": 2}, "shares_of_the_highest_filled_state_percent": {"Ru 4d": 45, "Br 4p": 43, "Ag 4d": 10, "the rest": 1}, "shares_of_the_lowest_empty_state_percent": {"Ru 4d": 70, "Br 4p": 25, "Ag 4d": 1, "the rest": 3}}, "structure": {"cell": {"a": 6.848, "c": 11.809}, "sites": [["Na", "2c", "1/3", "2/3", 0.25], ["Ag", "2b", 0, 0, 0], ["Ru", "2d", "2/3", "1/3", 0.25], ["Br", "12i", 0.0385, 0.3687, 0.6261]], "relaxed_in": "r²SCAN+rVV10", "starting_structure": "a calculated one from the Alexandria database"}, "ground_state": {"method": "r²SCAN+rVV10", "program": "our DFT code", "energy_above_hull_meV_per_atom": 31, "magnetic_order": "antiferromagnetic"}, "notes_on_the_results": {"notes": ["The remaining notes are on the crystal's structure and ground state.", "A distortion to a lower symmetry shifts atoms by up to 0.02 Å, which is averaged out in the structure that is given.", "The ground state leaves out spin–orbit coupling, which is strong on Ru, and can change or remove the moments, and with them the order and any gap."]}, "run_times": {"this_property": ["Our DFT code, r²SCAN+rVV10 single point with density of states (36 atoms, 45 k-points, 270-point k-mesh for the density of states, spin-polarised): 9.3 min on 16 vCPUs (Intel Xeon)."]}}